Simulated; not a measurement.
{"formula": "Ti4O7", "space_group": "C2/m", "property": "relaxed structure and formation energy", "method": {"name": "r²SCAN+U (U = 1.4 eV on Ti)", "program": "dft", "known_error": "On oxides and halides with a U in our tests, it missed measured formation enthalpies by 0.03 eV per atom and volumes by 1% on average. Its competing phases and elements may have used any of our builds. Put on one zero, their energies agreed within 0.13 meV per atom in nine of ten, but about one magnetic run in fifty ended in another state."}, "notes": ["A learned potential took the relaxation's first steps, and DFT finished it. No distortion of lower symmetry was looked for, except any that an order of spins or orbitals brings, so the crystal may be unstable against one.", "The hull is built from a list of measured and predicted phases of these elements, in the same method. Most of those were relaxed by a learned potential and then loosely by DFT, which in a few left the potential's cell as it was.", "The energies of the metals with a U, and of O₂, F₂ and Cl₂, each have a shift that is fitted to measured formation enthalpies.", "A label such as Ti1 counts that element's sites, in the structure's order.", "The formation energy is relative to Ti's fitted energy and O₂'s fitted energy.", "In our tests on six oxides and oxyhalides of Ti or V with one d electron, the gap in r²SCAN with a U was 0.1 to 0.7 eV too narrow in three, but about 0.8 too wide in the three whose measured gaps are only 0.1 to 0.2 eV.", "r²SCAN+U can choose the wrong magnetic order, or give one to a crystal that really has none.", "A U can give moments to a compound with one d electron that really has none, as it does the metal SrVO₃, and VO₂, whose ions really pair."], "caution": "Some of these results are doubtful; see the notes after them.", "values": {"formation_energy_eV_per_atom": -3.199, "energy_above_hull_meV_per_atom": 43, "band_gap_eV": 1.39, "gap_is_direct": false, "least_direct_gap_eV": 1.48, "density_g_per_cm3": 3.61, "volume_Å3_per_atom": 12.69, "magnetic_order": "antiferromagnetic", "kind_of_order_is_decided_in_this_method": true, "net_moment_μB_per_formula_unit": 0.0, "dimensions_of_bonding": 3, "is_polar": false, "nearest_neighbours_Å": {"Ti–O": 1.79}, "neighbours": {"Ti1": "6 O (2 at 2.03, 2 at 2.09 and 2 at 2.13 Å)", "Ti2": "5 O (4 at 1.79 to 1.90 and 1 at 2.16 Å) [TiO₅ trigonal bipyramid]", "O1": "2 Ti at 1.79 Å (180° apart)", "O2": "4 Ti (1 at 1.90, 2 at 2.13 and 1 at 2.16 Å)", "O3": "3 Ti (1 at 1.84, 1 at 2.03 and 1 at 2.09 Å)"}, "shortest_distances_of_other_pairs_Å": {"Ti–Ti": 3.05}, "lowest_mixture_of_other_formulas": [{"formula": "Ti3O5", "space_group": "Cmc2_1", "share_of_atoms": 0.727, "formation_energy_eV_per_atom": -3.22, "structure_is_from": "our own calculations"}, {"formula": "TiO2", "space_group": "I4_1/amd", "share_of_atoms": 0.273, "formation_energy_eV_per_atom": -3.301, "structure_is_from": "the Materials Project"}], "energy_above_that_mixture_meV_per_atom": 43}, "measured": ["Measured on Ti4O7 (triclinic, P-1): density 4.32 g/cm³ (X-ray density).", "Measured on Ti4O7 (P-1): formation enthalpy -3389.6 kJ/mol (298 K).", "Measured on Ti4O7 (P-1): formation enthalpy -3404.5 kJ/mol (single crystal, 298.15 K, 3rd law equilibria).", "Measured on Ti4O7 (P-1): formation enthalpy -3404.5 kJ/mol, or -3.2078 eV/atom (single crystal, 298.15 K, 3rd law equilibria).", "Measured on Ti4O7 (phase not stated): optical gap 0.25 eV (low-temperature phase, absorption onset near 5 um, optical absorption onset).", "Measured on Ti4O7 (phase not stated): optical gap 0.25 eV (low-temperature phase, approximate, optical absorption onset).", "Measured on Ti4O7 (P-1): volume 10.57 Å³/atom (diffraction).", "Measured on Ti4O7 (P-1): volume 10.59 Å³/atom (diffraction)."], "structure": {"cell": {"a": 6.264, "b": 8.854, "c": 5.105, "beta": 99.63}, "sites": [["Ti", "4g", 0, 0.313, 0], ["Ti", "4i", 0.2576, 0, 0.392], ["O", "2c", 0, 0, 0.5], ["O", "4i", 0.4313, 0, 0.7355], ["O", "8j", 0.2308, 0.1732, 0.1913]], "relaxed_in": "r²SCAN+U (U = 1.4 eV on Ti)", "before_relaxation": {"source": "a calculated one from the Alexandria database", "space_group": "C2/m", "cell": {"a": 6.204, "b": 8.683, "c": 5.264, "beta": 100.25}, "sites": [["Ti", "4g", 0, 0.3195, 0], ["Ti", "4i", 0.2572, 0, 0.3897], ["O", "2c", 0, 0, 0.5], ["O", "4i", 0.4297, 0, 0.7397], ["O", "8j", 0.2261, 0.1805, 0.1918]]}}, "notes_on_the_results": {"notes": ["Through its 6 O, Ti1 shares edges with 5 Ti, and corners with 4 Ti (Ti–O–Ti 127 to 140°). Through its 5 O, Ti2 shares edges with 3 Ti, and corners with 5 Ti (Ti–O–Ti 127 to 180°).", "Another structure of this formula, one from the Materials Project in space group P1, lies 39 meV per atom below the crystal. That structure has a formation energy of −3.238 eV per atom and 10.7 Å³ per atom, and is listed with 22 atoms in its primitive cell. On its own mesh of k-points, that structure's gap is 0.4 eV in r²SCAN+U (a full calculation may find another magnetic order, and a gap that differs by about 1 eV).", "The Ti₃O₅ in the mixture lies 24 meV per atom below a measured form, which is in space group C2/m (COD 2310725).", "The TiO₂ in the mixture lies 8 meV per atom below its usual form, which is in space group P4_2/mnm (COD 9001681).", "Occupations of the d shells' natural orbitals, out of 1 for each spin, with U = 1.4 eV on Ti: Ti1, majority 0.96, 0.22, 0.19, 0.11 × 2 and minority 0.20, 0.18, 0.10 × 2, 0.07; Ti2, 0.29, 0.25, 0.24, 0.17, 0.16 in both spins.", "The electrons with a U may settle in several states, and this is the lowest that a search found in this cell.", "The band gap is indirect, from a point near k = (0.6, 0.04, −0.2) to the zone-boundary point k = (0, 0, 0.5). The least direct gap lies at a point near k = (0.48, 0, −0.13). Here k is in the reciprocal axes of the conventional cell."]}, "run_times": {"relaxation_and_ground_state": ["The learned potential PET-MAD, first guess at the structure, which DFT may not use (11 atoms): 19 s on 4 vCPUs (AMD EPYC).", "r²SCAN+U single point, 17 runs: from 5 s (11 atoms, 75 k-points, light settings) to 22 s (22 atoms, 40 k-points, spin-polarised, light settings) on 4 vCPUs (AMD EPYC), summing to 3.8 min.", "r²SCAN+U single point, 6 runs (spin-polarised): from 10 s (22 atoms, 40 k-points, light settings) to 19 s (11 atoms, 288 k-points) on 16 vCPUs (AMD EPYC), summing to 77 s.", "r²SCAN+U search for the lowest filling of the orbitals, 2 runs (11 atoms, 3×3×3 k-mesh, spin-polarised, light settings): 15 s to 4.6 min each on 4 vCPUs (AMD EPYC).", "r²SCAN+U relaxation, 3 runs (11 atoms, spin-polarised): from 9 s (144 k-points, 2 steps) to 23 s (144 k-points, 9 steps) on 16 vCPUs (AMD EPYC), summing to 44 s.", "r²SCAN+U single point with band energies, 2 runs (11 atoms, 288 k-points, spin-polarised): 18 s (bands at 145 k-points) and 20 s (bands at 30 k-points) on 16 vCPUs.", "Together these used 78 vCPU-minutes."]}}